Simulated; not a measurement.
{"series": "The residual resistivity of Rh (fcc) with Sn on sites of Rh", "what_changes": "their number", "about": "These values are gathered from the members' own records, and the series may have further members that aren't given here. A pair of members is compared in the methods that have both. The methods disagree on it if two put it in opposite orders, each by more than any stated margin, and it's otherwise too close to tell if one is within that margin. Signs are counted likewise. A percentage is null where the mean size is within the margin. Agreement between methods doesn't show that they're right.", "quantities": [{"quantity": "the residual resistivity, in µΩ·cm", "methods_and_checks": ["The Kubo–Greenwood formula on plane-wave DFT in VASP, with our own extrapolation from an added scattering rate η to none, in three random supercells of about 200 sites, with their atoms at rest after relaxations by a learned potential and then PBEsol. The cells' scatter leaves a value unsure by several per cent or more, in all the methods alike, so close members' order is unsure. We didn't calculate whether a crystal would hold so much disorder. We compared about 680 of our results with about 3 defects for each 100 sites, in PBEsol, with the dilute limit by another method and program, which they needn't match exactly. In hosts with ample carriers, about 530 defects with no spin gave a median of 0.99 times that limit, with four fifths between 0.78 and 1.22 times, and all between 0.3 and 2.5. Another 70 weak scatterers, whose limit is under 5 µΩ·cm, gave 0.8 to 2.3 times, and 34 that were run with spin 0.2 to 1.9. In semimetals and other hosts with few carriers, 46 gave 0.1 to 3.3 times. That leaves out the cases that we call unresolved and ten whose guests lay in another place, and no larger amount was compared. The functionals share these errors, so their spread is no bound on them. This method narrowly passed its lab check on crystals. r²SCAN (or PBEsol, for three with moments) was off by a factor of 1.32 on average, where our limit for passing is 1.35, against the measured residual resistivities of 21 crystals with 2 to 26% of vacancies or solutes. It gave 0.6 to 1.3 times the measured value, but 3.5 times for one nitride whose perfect crystal is unstable. It put in the right order all ten pairs that differ only in amount, and whose measured values differ by over 20%. None had interstitials or exchanged atoms, and none was of NiAl, TiN, Ru, Mo, Rh or Ir."], "members": [{"member": "2.9 for each 100 of all its sites", "r²SCAN": 10.0, "PBEsol": 10.4, "LDA": 10.3}, {"member": "5.8 for each 100 of all its sites", "r²SCAN": 21.0, "PBEsol": 21.1, "LDA": 21.0}, {"member": "12.0 for each 100 of all its sites", "r²SCAN": 45.2, "PBEsol": 44.3, "LDA": 44.0}], "agreement": {"margin": 2.0, "all methods": {"on_each_member's_sign": {"agree": 3, "disagree": 0}, "on_each_pair's_order": {"agree": 3, "disagree": 0}}, "PBEsol against r²SCAN": {"on_each_member's_sign": {"agree": 3, "disagree": 0}, "on_each_pair's_order": {"agree": 3, "disagree": 0}, "mean_difference": -0.133, "mean_absolute_difference_as_percent_of_the_mean_size": 1.8, "mean_absolute_difference_in_changes_between_members_as_percent_of_their_mean_size": 3.7}, "LDA against r²SCAN": {"on_each_member's_sign": {"agree": 3, "disagree": 0}, "on_each_pair's_order": {"agree": 3, "disagree": 0}, "mean_difference": -0.3, "mean_absolute_difference_as_percent_of_the_mean_size": 2.0, "mean_absolute_difference_in_changes_between_members_as_percent_of_their_mean_size": 4.3}}}]}